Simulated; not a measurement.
{"formula": "Ag5Zn2Ga4", "space_group": "C2/m", "property": "plasma frequency and Fermi velocity", "method": {"name": "r²SCAN", "program": "The DFT code and BoltzTraP2 26.3.1", "known_error": "In our tests on 28 metals, its plasma frequencies missed the measured ones by 13% in the median and were mostly too high, most of all in the magnets Fe and FeSn, at 1.7 and 2.6 times the measured."}, "notes": ["BoltzTraP2 interpolated the bands from 7170 irreducible k-points. The sums over the Fermi surface are at 300 K, without spin–orbit coupling. The plasma frequency is Drude's, unscreened. All electrons are taken to have one mean free path λ, which isn't calculated. Correlations that make electrons heavier are left out."], "values": {"plasma_frequency_eV": 5.75, "rms_fermi_velocity_1e5_m_per_s": 9.15, "resistivity_times_mean_free_path_1e-16_ohm_m2": 14.6, "lowest_plasma_frequency_eV": 5.22, "highest_plasma_frequency_eV": 6.22, "resistivity_times_mean_free_path_along_best_axis_1e-16_ohm_m2": 13.4, "resistivity_times_mean_free_path_along_worst_axis_1e-16_ohm_m2": 16.8}, "structure": {"cell": {"a": 18.629, "b": 3.051, "c": 6.521, "beta": 94.21}, "sites": [["Ag", "2a", 0, 0, 0], ["Ag", "4i", 0.3175, 0, 0.5218], ["Ag", "4i", 0.3677, 0, 0.9715], ["Zn", "4i", 0.0855, 0, 0.6824], ["Ga", "4i", 0.2289, 0, 0.8273], ["Ga", "4i", 0.4569, 0, 0.6613]], "relaxed_in": "r²SCAN", "starting_structure": "a calculated one from the Alexandria database"}, "ground_state": {"method": "r²SCAN", "program": "dft", "energy_above_hull_meV_per_atom": 54, "magnetic_order": "none"}, "notes_on_the_results": {"notes": ["The plasma frequency is 6.22 eV at 12° from c, 5.77 along b and 5.22 at 12° from the normal to the bc plane, with a root mean square of 5.75. On their own k-mesh, these sums have 0.25 states per eV and atom at the Fermi level.", "The resistivity times λ is 13.4 × 10⁻¹⁶ Ω m² at 11° from c, 14.2 along b and 16.8 at 11° from the normal to the bc plane, with a harmonic mean of 14.6."]}, "run_times": {"this_property": ["r²SCAN single point with band energies, 17 runs (11 atoms, 270 k-points): from 12 s (bands at 128 k-points) to 35 s (bands at 1,024 k-points) on 16 vCPUs (AMD EPYC), summing to 7.0 min.", "BoltzTraP2, band interpolation and Boltzmann transport, 4 runs (11 atoms): from 11 s (7 bands, 334 irreducible k-points) to 41 s (7 bands, 2,507 irreducible k-points) on 4 vCPUs (AMD EPYC), summing to 85 s.", "BoltzTraP2, band interpolation and Boltzmann transport (11 atoms, 7 bands, 7,170 irreducible k-points): 2.1 min on 32 vCPUs (AMD EPYC).", "Together these used 3.1 vCPU-hours."]}}